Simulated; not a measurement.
{"formula": "CoPtGa2", "space_group": "P4/mmm", "property": "plasma frequency and Fermi velocity", "method": {"name": "r²SCAN", "program": "The DFT code and BoltzTraP2 26.3.1", "known_error": "In our tests on 28 metals, its plasma frequencies missed the measured ones by 13% in the median and were mostly too high, most of all in the magnets Fe and FeSn, at 1.7 and 2.6 times the measured."}, "notes": ["BoltzTraP2 interpolated the bands from 858 irreducible k-points. The sums over the Fermi surface are at 300 K, without spin–orbit coupling. The plasma frequency is Drude's, unscreened. All electrons are taken to have one mean free path λ, which isn't calculated. Correlations that make electrons heavier are left out.", "These are the figures of the magnetic order that is given, and can change much with that order.", "The remaining notes are on the crystal's structure and ground state.", "r²SCAN puts the magnetic metals Cr, Fe and Co too low in energy beside many of their compounds, so one that has been made can seem unstable, most of all where that element is among its competing phases.", "r²SCAN can give a metal moments that are too large, or that the real one lacks, and can choose the wrong order."], "values": {"plasma_frequency_eV": 6.14, "rms_fermi_velocity_1e5_m_per_s": 7.75, "resistivity_times_mean_free_path_1e-16_ohm_m2": 10.5, "lowest_plasma_frequency_eV": 5.53, "highest_plasma_frequency_eV": 6.42, "resistivity_times_mean_free_path_along_best_axis_1e-16_ohm_m2": 9.55, "resistivity_times_mean_free_path_along_worst_axis_1e-16_ohm_m2": 13.3, "spin_polarisation_of_current_percent": 42}, "structure": {"cell": {"a": 2.997, "c": 5.911}, "sites": [["Co", "1a", 0, 0, 0], ["Pt", "1b", 0, 0, 0.5], ["Ga", "2h", 0.5, 0.5, 0.2255]], "relaxed_in": "r²SCAN", "starting_structure": "a calculated one from the Alexandria database"}, "ground_state": {"method": "r²SCAN", "program": "dft", "energy_above_hull_meV_per_atom": 119, "magnetic_order": "ferromagnetic"}, "notes_on_the_results": {"notes": ["The plasma frequency is 6.42 eV in the ab plane and 5.53 along c, with a root mean square of 6.14.", "The resistivity times λ is 9.55 × 10⁻¹⁶ Ω m² in the ab plane and 13.3 along c, with a harmonic mean of 10.5.", "The mean plasma frequency is 5.17 eV for the majority spin and 3.31 eV for the minority spin, which add in squares. In these sums the two spins have 0.18 and 0.14 states per eV and atom, with root-mean-square velocities of 8.74 and 6.27 × 10⁵ m/s. With one relaxation time, the current's spin polarisation is 42%, in favour of the majority spin."]}, "run_times": {"this_property": ["r²SCAN single point with band energies (4 atoms, 3,872 k-points, bands at 140 k-points, spin-polarised): 29 s on 4 vCPUs (AMD EPYC).", "r²SCAN single point with band energies, 4 runs (4 atoms, 3,872 k-points, spin-polarised): from 10 s (bands at 320 k-points) to 13 s (bands at 858 k-points) on 16 vCPUs (AMD EPYC), summing to 47 s.", "BoltzTraP2, band interpolation and Boltzmann transport, 3 runs (4 atoms): from 18 s (8 bands, 354 irreducible k-points) to 22 s (8 bands, 858 irreducible k-points) on 4 vCPUs (AMD EPYC), summing to 60 s.", "Together these used 18 vCPU-minutes."]}}